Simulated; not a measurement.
{"formula": "Ra2Am(BO3)2", "space_group": "C2/m", "property": "magnetic ground state among collinear orders", "method": {"name": "r²SCAN", "program": "dft", "known_error": "On compounds of Ce, Yb and the actinides in our tests, it told rightly whether a magnet has a net moment or is an antiferromagnet in 29 of 41, and gave moments to 30 of 43 that have no magnetic order."}, "notes": ["The moments are spins alone, and a site's is that within a sphere whose radius is about 0.4 of its atom's shortest bond.", "The values with spin–orbit coupling rest on a further run, with no atom moved and the spins started along c. All the others leave it out.", "The polarisation is averaged over about 0.1 eV.", "Nearly all the compounds of Am and Ra from which the hull is built are copies of like elements' compounds, so a missing competing phase is likelier than usual.", "A partly filled 5f shell has several states in r²SCAN, and a calculation can end in one that is up to 0.1 eV per atom above the lowest, with another gap and another ranking of the magnetic orders. In our tests against measurement, r²SCAN bound trivalent americium too weakly, by about 0.8 eV for each Am atom, and tetravalent by 0.4. So it can make americium divalent where it really isn't.", "The moments on americium are the spins alone, without the orbital moment. In trivalent americium, the usual kind, the orbital moment cancels the spin, so americium may really have no moment.", "r²SCAN can give a metal moments that are too large, or that the real one lacks, and can choose the wrong order."], "caution": "Some of these results are doubtful; see the notes after them.", "structure": {"cell": {"a": 10.068, "b": 5.571, "c": 7.049, "beta": 120.08}, "sites": [["Ra", "4i", 0.2095, 0, 0.6862], ["Am", "2a", 0, 0, 0], ["B", "4i", 0.4421, 0, 0.2491], ["O", "4i", 0.2855, 0, 0.1711], ["O", "8j", 0.0212, 0.2848, 0.2844]], "relaxed_in": "r²SCAN", "starting_structure": "a guess, made by putting other elements into another crystal's structure, with its cell estimated from like compounds, by learned potentials and a fit to DFT's volumes"}, "values": {"magnetic_order": "ferromagnetic", "kind_of_order_is_decided_in_this_method": false, "net_moment_μB_per_formula_unit": 7.0, "magnetisation_T": 0.48, "site_moments_μB": {"Am": 6.17}, "spin_polarisation_at_fermi_level_percent": 97, "with_spin_orbit": {"sizes_of_spin_moments_μB": {"Am": 5.97}, "net_spin_moment_μB_per_formula_unit": 6.84}, "without_it_on_the_same_k_points": {"sizes_of_spin_moments_μB": {"Am": 6.17}, "net_spin_moment_μB_per_formula_unit": 7.0}, "list_of_orders": [{"order": "parallel spins", "energy_meV_per_magnetic_atom": 0}, {"order": "spins opposed in all of the Am–Am pairs at 5.57 Å, half at 5.75 Å, half at 6.87 Å and none at 7.05 Å", "energy_meV_per_magnetic_atom": 0.5}, {"order": "spins opposed in none of the Am–Am pairs at 5.57 Å, all at 5.75 Å, all at 6.87 Å and none at 7.05 Å", "energy_meV_per_magnetic_atom": 0.6}, {"order": "spins opposed in none of the Am–Am pairs at 5.57 Å, all at 5.75 Å, none at 6.87 Å and all at 7.05 Å", "energy_meV_per_magnetic_atom": 0.7}]}, "ground_state": {"method": "r²SCAN", "program": "dft", "energy_above_hull_meV_per_atom": 4}, "notes_on_the_results": {"notes": ["By their coarse meshes of k-points, the list's energies can be several meV off.", "The magnetic order is undecided, since the lowest states are too close to rank with confidence. One of them has opposed spins and no net moment, and the values are for another.", "No state is clearly lower than this one, of those found from six collinear starts. The list's distances and energies, per Am, are from rougher runs with fewer k-points, on the structure relaxed from parallel spins. With the full k-points, and relaxed only where that promised a gain, the best other state lies 0.2 meV per Am lower. That is so slight that parallel spins are shown by convention. The list leaves out further states, from +0.9 up.", "The minority spin has a gap of 4.29 eV, with the Fermi level within 0.05 eV of its upper edge. r²SCAN puts the filled 5f levels of americium too high and the empty ones too low, which can close a gap, and then makes its magnetic order and spin polarisation unreliable. Such salts are usually insulators, so the real crystal may well have a gap.", "Spin–orbit coupling takes the ground state's density of states at the Fermi level from 0.06 to 0.35 per eV per atom."]}}